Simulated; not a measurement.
{"material": "amorphous SiO₂/largely crystalline HfO₂ with an oxide layer of 75% In and 25% Lu", "family": "dipole layers between amorphous silica and largely crystalline hafnia", "design": {"dopant": "In", "codopant": "Lu", "share": 25}, "added_cations_1e14_per_cm2": {"In": 5.44, "Lu": 1.81}, "method": "Learned potentials made this structure. NEP89 quenched the two films, and PET-MAD relaxed them, and then, with every mass set to 25 u, melted the middle of the stack at 5000 K, held it at 3200 K for 4.5 ps, cooled it to 1400 K in 9 ps and then to 100 K, and relaxed it. r²SCAN at 500 eV (PAW, Γ point, dipole correction) then relaxed it for up to 12 steps, towards 0.12 eV/Å. Atoms tagged 0 stayed where the potentials put them, and those tagged 2 moved as one body. The undoped stacks' and crystalline oxides' values were calculated beforehand in the DFT code, with the same PAW files. A threshold shift is the vacuum step of a blank, which is the same stack with a layer of HfO₂, less this stack's.", "check_against_measurements": "This method missed its check: for six elements, differences between mean shifts were 0.32 V off, where 0.25 was allowed and predicting no change gives 0.44. That supports a large change's direction, and not its size. The other quantities are unchecked. No measured shift was compared for In. No measured shift was compared for Lu.", "limits": "There is no silicon channel, gate metal or fixed charge, and the layer was put at the interface by hand. The potentials have no explicit long-range electrostatics. PET-MAD's energies favour large dipoles more than r²SCAN's do, so it probably exaggerates differences between layers. The slab's free faces can set its gap. The melt's height is fixed by an assumed volume for each oxide, which the added thickness mostly repeats.", "note": "This is one small glass. Its step scatters from glass to glass by 0.6 to 1.2 V, depending on the layer, so only the mean of many is a prediction. A state's shares are as the DFT code divides it among the atoms, and another division would give other shares.", "zero_of_the_shifts": "The blank only adds HfO₂ to HfO₂, which should shift nothing, yet its vacuum step lies 0.26 ± 0.05 V from that of the stack with no layer, for an unknown cause. So the zero of these shifts is unsure by about that much, and those from the blank were mostly more negative than the measured ones. This layer's mean shift is negative from the blank and positive from the stack with no layer, so the calculation doesn't show which way it moves a threshold.", "threshold_shift_of_all_cells_V": {"mean": -0.205, "standard_error": 0.072, "cells": 127, "mean_from_the_stack_with_no_layer": 0.057}, "r2SCAN": {"vacuum_step_hafnia_less_silica_eV": -1.891, "slab_gap_eV": 3.393, "highest_filled_state_shares": {"Si": 0.03, "O": 0.94, "Hf": 0.0, "In": 0.01, "Lu": 0.02}, "lowest_empty_state_shares": {"Si": 0.04, "O": 0.57, "Hf": 0.04, "In": 0.33, "Lu": 0.02}, "threshold_shift_V": 0.411, "largest_force_left_eV_per_angstrom": 0.085, "dopants": {"In": {"effective_coordination_number": 4.74, "oxygen_bond_angstrom": 2.116, "share_of_its_oxygens_on_Si": 0.6, "share_of_its_oxygens_on_Hf": 0.45}, "Lu": {"effective_coordination_number": 4.21, "oxygen_bond_angstrom": 2.147, "share_of_its_oxygens_on_Si": 1.0, "share_of_its_oxygens_on_Hf": 0.12}}, "Si_O_Si_bridges": 37, "oxygens_on_one_Si": 22, "O_O_bonds": 0}, "structure_from_the_learned_potentials": {"cell_angstrom": [10.5, 10.5, 29.0], "elements": "Si O Si O O O O O O Si O O Si O O O Si O O O Si O O O Si O O O O O Si O Si Si Si Si Si Si O O O O O Si Si O O O Si O O Si O Si Si O O Si O Si O O O O Si O O O O O Si O O Hf O O O O O O O O Hf Hf O Hf O O Hf O O O O O O O O O Hf Hf Hf Hf Hf Hf Hf O Hf O O O O O Hf Hf Hf Hf O O O Hf O O O Hf O O O Hf O O O O O Hf Hf O O O O Hf O Hf O O In Lu O In In O Lu O O O O O In O O O In O In O", "tags": "00101001100001000111111100000101000011100011011011010110011001000110111021122122111211212121211222121211122111121121221122221122221212211212122111111111111111111111", "positions_angstrom": [[4.132, 8.754, 5.91], [2.688, 8.373, 5.208], [1.441, 8.471, 12.929], [7.721, 10.191, 6.271], [8.376, 0.879, 11.856], [3.812, 10.216, 6.518], [1.936, 1.716, 6.028], [4.311, 2.937, 10.232], [6.594, 4.79, 10.29], [5.612, 3.394, 6.622], [0.353, 2.418, 8.118], [10.269, 0.332, 6.624], [8.254, 7.881, 8.445], [9.565, 2.724, 10.3], [8.756, 3.938, 7.88], [3.432, 5.638, 8.328], [9.342, 2.672, 8.712], [2.04, 2.041, 10.772], [0.681, 7.158, 12.261], [6.718, 2.243, 10.429], [3.514, 9.236, 10.981], [7.626, 5.497, 16.488], [8.067, 10.23, 18.187], [1.407, 6.201, 9.901], [0.407, 1.832, 6.58], [3.043, 1.366, 8.298], [9.001, 9.326, 8.428], [4.945, 4.82, 6.198], [0.233, 7.231, 5.529], [0.224, 9.161, 13.692], [9.237, 6.753, 5.968], [3.336, 8.009, 9.872], [8.638, 3.799, 6.253], [2.546, 6.866, 8.953], [3.883, 5.871, 6.773], [1.753, 7.31, 6.055], [1.301, 5.868, 11.481], [7.938, 0.301, 15.297], [3.898, 0.182, 10.345], [9.83, 2.774, 5.752], [2.514, 5.866, 5.878], [5.71, 3.415, 8.226], [2.74, 5.32, 12.054], [2.514, 10.403, 16.26], [7.04, 8.724, 6.052], [5.822, 1.613, 12.886], [2.958, 0.128, 17.821], [8.46, 1.379, 8.234], [5.809, 3.435, 9.812], [8.157, 3.176, 12.425], [4.424, 7.41, 6.798], [6.902, 6.295, 10.91], [5.634, 8.903, 5.248], [7.074, 6.796, 15.556], [9.411, 2.174, 11.812], [9.16, 6.843, 7.591], [8.917, 5.226, 5.54], [3.312, 1.648, 9.889], [7.697, 7.264, 9.826], [3.354, 1.25, 6.729], [6.888, 8.104, 7.574], [2.049, 9.357, 11.724], [7.098, 3.296, 5.956], [4.581, 2.198, 6.218], [8.854, 0.055, 7.384], [3.075, 6.689, 17.628], [2.229, 2.896, 14.423], [1.863, 7.658, 7.675], [8.041, 6.464, 12.117], [6.625, 8.034, 16.537], [7.062, 1.918, 11.97], [8.114, 7.74, 5.305], [9.062, 1.499, 23.738], [6.821, 1.408, 18.161], [9.341, 7.244, 17.803], [6.253, 1.497, 23.788], [9.063, 5.001, 23.735], [0.188, 9.576, 18.512], [1.323, 3.248, 21.976], [3.818, 8.498, 23.739], [5.343, 4.134, 16.547], [9.835, 4.414, 14.827], [2.466, 6.976, 15.815], [10.357, 10.246, 23.364], [8.788, 1.568, 14.878], [3.778, 3.428, 19.622], [3.813, 1.504, 23.734], [2.51, 4.991, 20.176], [7.69, 1.499, 22.265], [4.88, 8.244, 19.29], [3.854, 6.747, 21.779], [1.209, 0.902, 16.196], [9.069, 8.5, 23.738], [9.97, 5.039, 18.886], [6.968, 6.627, 18.76], [3.81, 5.002, 23.739], [6.252, 4.997, 23.789], [3.848, 3.255, 21.779], [6.381, 4.643, 18.072], [5.107, 6.748, 23.365], [6.656, 8.622, 18.427], [2.442, 4.999, 22.263], [9.171, 3.3, 19.613], [8.745, 6.565, 19.622], [3.519, 6.719, 19.542], [6.573, 3.248, 21.975], [10.36, 6.748, 23.36], [1.822, 8.916, 16.229], [5.6, 0.01, 18.918], [7.944, 1.521, 20.079], [10.442, 1.681, 19.503], [9.099, 3.247, 21.781], [9.729, 5.193, 16.715], [10.323, 8.654, 16.826], [7.69, 4.999, 22.264], [3.739, 10.087, 19.602], [9.102, 10.247, 21.781], [1.003, 4.999, 23.786], [8.115, 8.555, 20.097], [9.339, 10.392, 19.693], [1.003, 1.497, 23.792], [6.259, 8.5, 23.79], [6.576, 10.247, 21.973], [5.102, 3.249, 23.362], [7.225, 9.915, 14.054], [2.88, 1.512, 20.08], [6.578, 6.75, 21.978], [5.11, 10.247, 23.363], [1.326, 10.249, 21.976], [3.853, 10.245, 21.782], [4.868, 5.19, 19.322], [9.103, 6.75, 21.778], [2.919, 3.221, 17.793], [2.445, 8.5, 22.265], [2.439, 1.499, 22.265], [0.563, 6.635, 16.098], [7.82, 4.806, 20.201], [1.329, 6.75, 21.971], [8.515, 7.035, 14.765], [10.353, 3.247, 23.365], [0.144, 2.135, 12.805], [7.695, 8.499, 22.266], [1.01, 8.497, 23.788], [5.56, 2.788, 18.941], [1.966, 3.237, 12.391], [5.146, 10.34, 13.741], [4.557, 9.033, 12.214], [1.385, 1.893, 18.066], [3.533, 3.707, 15.813], [0.272, 4.678, 11.873], [8.75, 8.555, 13.408], [3.671, 0.061, 15.194], [0.137, 3.368, 16.999], [9.001, 9.616, 15.744], [2.542, 8.512, 20.154], [5.486, 6.715, 11.465], [4.319, 6.523, 13.113], [2.661, 7.86, 13.854], [5.908, 6.613, 14.477], [3.325, 5.518, 14.813], [9.053, 5.055, 13.123], [6.694, 0.788, 16.239], [0.151, 2.399, 15.025], [7.958, 3.21, 17.999]]}, "structure_after_r2SCAN": {"cell_angstrom": [10.5, 10.5, 29.0], "elements": "Si O Si O O O O O O Si O O Si O O O Si O O O Si O O O Si O O O O O Si O Si Si Si Si Si Si O O O O O Si Si O O O Si O O Si O Si Si O O Si O Si O O O O Si O O O O O Si O O Hf O O O O O O O O Hf Hf O Hf O O Hf O O O O O O O O O Hf Hf Hf Hf Hf Hf Hf O Hf O O O O O Hf Hf Hf Hf O O O Hf O O O Hf O O O Hf O O O O O Hf Hf O O O O Hf O Hf O O In Lu O In In O Lu O O O O O In O O O In O In O", "tags": "00101001100001000111111100000101000011100011011011010110011001000110111021122122111211212121211222121211122111121121221122221122221212211212122111111111111111111111", "positions_angstrom": [[4.132, 8.754, 5.91], [2.688, 8.373, 5.208], [1.384, 8.288, 12.892], [7.721, 10.191, 6.271], [8.254, 0.675, 11.687], [3.812, 10.216, 6.518], [1.936, 1.716, 6.028], [4.244, 2.908, 10.237], [6.594, 4.664, 10.31], [5.612, 3.394, 6.622], [0.353, 2.418, 8.118], [10.269, 0.332, 6.624], [8.254, 7.881, 8.445], [9.485, 2.68, 10.298], [8.756, 3.938, 7.88], [3.432, 5.638, 8.328], [9.342, 2.672, 8.712], [1.941, 1.972, 10.697], [0.572, 7.062, 12.127], [6.591, 2.09, 10.375], [3.454, 9.192, 11.016], [7.459, 5.005, 16.326], [7.741, 9.746, 17.97], [1.359, 6.151, 9.817], [0.407, 1.832, 6.58], [3.043, 1.366, 8.298], [9.001, 9.326, 8.428], [4.945, 4.82, 6.198], [0.233, 7.231, 5.529], [0.168, 8.882, 13.746], [9.237, 6.753, 5.968], [3.297, 7.979, 9.897], [8.638, 3.799, 6.253], [2.546, 6.866, 8.953], [3.883, 5.871, 6.773], [1.753, 7.31, 6.055], [1.201, 5.756, 11.374], [7.809, -0.132, 15.099], [3.823, 0.137, 10.375], [9.83, 2.774, 5.752], [2.514, 5.866, 5.878], [5.71, 3.415, 8.226], [2.632, 5.184, 11.939], [2.26, 9.972, 16.109], [7.04, 8.724, 6.052], [5.73, 1.385, 12.846], [2.646, -0.332, 17.685], [8.46, 1.379, 8.234], [5.754, 3.351, 9.807], [8.029, 2.928, 12.396], [4.424, 7.41, 6.798], [6.879, 6.202, 10.837], [5.634, 8.903, 5.248], [6.962, 6.307, 15.385], [9.277, 1.962, 11.725], [9.16, 6.843, 7.591], [8.917, 5.226, 5.54], [3.261, 1.605, 9.89], [7.694, 7.212, 9.804], [3.354, 1.25, 6.729], [6.888, 8.104, 7.574], [1.983, 9.273, 11.763], [7.098, 3.296, 5.956], [4.581, 2.198, 6.218], [8.854, 0.055, 7.384], [2.995, 6.231, 17.404], [2.04, 2.583, 14.307], [1.863, 7.658, 7.675], [8.027, 6.296, 12.037], [6.373, 7.529, 16.313], [6.939, 1.692, 11.895], [8.114, 7.74, 5.305], [8.747, 0.98, 23.517], [6.508, 0.913, 17.904], [9.142, 6.733, 17.626], [5.938, 0.978, 23.568], [8.748, 4.482, 23.515], [-0.12, 9.076, 18.303], [1.008, 2.729, 21.756], [3.503, 7.979, 23.518], [5.193, 3.559, 16.374], [9.701, 4.0, 14.685], [2.31, 6.55, 15.627], [10.042, 9.727, 23.144], [8.628, 1.168, 14.764], [3.53, 2.931, 19.421], [3.498, 0.985, 23.513], [2.236, 4.494, 19.953], [7.375, 0.98, 22.044], [4.648, 7.753, 19.209], [3.539, 6.228, 21.559], [0.964, 0.46, 16.021], [8.754, 7.981, 23.518], [9.695, 4.529, 18.747], [6.706, 6.138, 18.536], [3.495, 4.482, 23.519], [5.937, 4.478, 23.569], [3.533, 2.736, 21.558], [6.172, 4.145, 17.909], [4.792, 6.229, 23.144], [6.367, 8.131, 18.217], [2.127, 4.48, 22.042], [8.88, 2.775, 19.396], [8.467, 6.063, 19.417], [3.281, 6.208, 19.345], [6.258, 2.73, 21.755], [10.045, 6.229, 23.14], [1.636, 8.458, 16.096], [5.259, -0.502, 18.573], [7.622, 1.003, 19.859], [10.137, 1.159, 19.313], [8.784, 2.728, 21.561], [9.557, 4.736, 16.568], [10.122, 8.136, 16.614], [7.375, 4.48, 22.044], [3.458, 9.563, 19.413], [8.787, 9.728, 21.56], [0.688, 4.48, 23.566], [7.812, 8.056, 19.872], [9.021, 9.888, 19.469], [0.688, 0.978, 23.572], [5.944, 7.981, 23.57], [6.261, 9.728, 21.752], [4.787, 2.73, 23.142], [7.188, 9.526, 13.792], [2.573, 1.013, 19.886], [6.263, 6.231, 21.758], [4.795, 9.728, 23.142], [1.011, 9.73, 21.756], [3.538, 9.726, 21.561], [4.622, 4.678, 19.135], [8.788, 6.231, 21.558], [2.693, 2.74, 17.6], [2.13, 7.98, 22.044], [2.124, 0.98, 22.045], [0.442, 6.132, 15.966], [7.512, 4.29, 19.967], [1.014, 6.231, 21.75], [8.459, 6.628, 14.705], [10.038, 2.728, 23.144], [0.025, 1.889, 12.686], [7.38, 7.98, 22.045], [0.694, 7.978, 23.567], [5.318, 2.285, 18.791], [1.792, 3.121, 12.328], [5.105, 10.143, 13.809], [4.491, 8.923, 12.223], [1.138, 1.416, 17.925], [3.361, 3.328, 15.66], [0.175, 4.572, 11.811], [8.732, 8.155, 13.274], [3.454, -0.292, 15.108], [-0.09, 2.899, 16.884], [8.801, 9.18, 15.626], [2.247, 7.987, 19.924], [5.459, 6.659, 11.355], [4.264, 6.268, 12.96], [2.591, 7.553, 13.743], [5.934, 6.0, 14.204], [3.273, 5.159, 14.637], [8.904, 4.791, 13.048], [6.441, 0.28, 15.925], [-0.007, 1.99, 14.876], [7.695, 2.664, 17.781]]}, "run_times": ["melt and quench of 2 cells with the learned potential PET-MAD, 64 runs (164 atoms): 2,206 to 5,253 s each on 4 vCPUs (AMD EPYC, Intel Xeon).", "r²SCAN relaxation, 128 runs (164 atoms): 121 to 874 s each on 16 vCPUs (AMD EPYC, Intel Xeon).", "HSE06 single point, 4 runs (164 atoms): 380 to 559 s each on 16 vCPUs (AMD EPYC)."]}